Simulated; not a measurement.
{"formula": "ZnPt(CN)4", "space_group": "P4_2/mcm", "property": "electric field gradients and quadrupole couplings", "method": {"name": "r²SCAN", "program": "dft", "known_error": "In our tests on 74 crystals, 83 quadrupole couplings of various elements lay typically 10% from the measured ones, and within 25% four times in five, though small ones can be far off."}, "notes": ["The gradients are for atoms at rest. Vzz is the tensor's principal value of largest size. A coupling is the size of eQVzz/h, for the isotope's tabulated quadrupole moment Q (Stone, IAEA, INDC(NDS)-0833, 2021).", "Spin–orbit coupling is left out, which can move the gradients at and beside Pt. In our tests it moved some heavy elements' by next to nothing, and Bi's in Bi₂Se₃ by over half.", "The remaining notes are on the crystal's structure and ground state.", "The gap in r²SCAN is typically 20 to 30% too narrow, by our tests.", "With spin–orbit coupling a gap in r²SCAN is usually too narrow, so it needn't be nearer the real one than the gap without."], "values": {"sites": {"Zn": {"Vzz_1e21_V_per_m2": -0.82, "asymmetry": 0.0, "isotope": "67Zn", "quadrupole_coupling_size_MHz": 2.42, "highest_NQR_line_MHz": 0.725}, "Pt": {"Vzz_1e21_V_per_m2": null}, "C": {"Vzz_1e21_V_per_m2": -5.46, "asymmetry": 0.04}, "N": {"Vzz_1e21_V_per_m2": -4.43, "asymmetry": 0.13, "Vzz_axis": "towards a neighbouring C", "isotope": "14N", "quadrupole_coupling_size_MHz": 2.19, "highest_NQR_line_MHz": 1.71}}}, "structure": {"cell": {"a": 5.357, "c": 13.429}, "sites": [["Zn", "2b", 0, 0, 0.25], ["Pt", "2c", 0.5, 0.5, 0], ["C", "8o", 0.3154, 0.3154, 0.1033], ["N", "8o", 0.2055, 0.2055, 0.1631]], "relaxed_in": "r²SCAN", "starting_structure": "a measured one from the Crystallography Open Database"}, "ground_state": {"method": "r²SCAN", "program": "dft", "energy_above_hull_meV_per_atom": 225, "magnetic_order": "none"}, "notes_on_the_results": {"notes": ["In 10²¹ V/m², Vzz comes out as +60.8 (asymmetry 0.01) at Pt. That isn't given as a value, since it's what is left of large parts that cancel, on which our codes have disagreed.", "Among the atoms of N, Vzz lies along 4 different directions.", "By Löwdin's projections, N's p orbital along the axis of Vzz holds 1.50 electrons, and the two across it 1.24 each on average. These counts move charge from anions to cations, so they compare only between sites with like neighbours, and to about 0.03 electron. In our tests such counts followed large changes of a gradient, but not always those of about 10%."]}, "run_times": {"this_property": ["r²SCAN single point with electric field gradients (20 atoms, 100 k-points): 14 s on 4 vCPUs (AMD EPYC).", "r²SCAN single point (20 atoms, 100 k-points): 17 s on 4 vCPUs (AMD EPYC).", "Together these used 2.1 vCPU-minutes."]}}